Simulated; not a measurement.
{"material": "amorphous Sb₃₂Ge₂₀Te₄₈", "family": "selector and phase-change alloys", "design": {"base": "Te", "second": "Sb", "second_percent": 32, "third": "Ge", "third_percent": 20, "fourth": null, "fourth_percent": 0}, "nominal_atomic_percent": {"Ge": 20.0, "Sb": 32.0, "Te": 48.0}, "method": "One cell of this glass, which learned potentials quenched from the melt and DFT then relaxed. One cell's values scatter about the glass's. The melts were cooled under a load, which was chosen to bring six trial glasses near their measured densities. So fast a quench leaves more disorder than a real glass has, and the composition may really crystallise or unmix. The cells were relaxed in r²SCAN+rVV10 at one k-point, without spin, first by VASP and then more tightly by our DFT code, which moved this cell's atoms by up to 0.20 Å. The density, the neighbours, the spectrum and HSE06's levels are our DFT code's, of the cells as it left them. The moduli, the formation energy and any dielectric constant are VASP's, of the cells as VASP had left them. A cell counts as relaxed if no force is over 0.15 eV/Å. A learned potential proposes how the ions follow a strain or a field, and directions in which it slides are pinned. That can leave one cell's modulus a fifth too high. The moduli are Voigt's averages, an upper bound. Neighbours are counted within 0.4 Å of the sum of their covalent radii but not across four-membered rings, and their means are over the atoms. The mean bond length averages each kind of bond's median. The formation energy is from the elements' crystals and molecules, whose runs had their own cutoff and k-meshes, with no correction. The electrons' responses are plain r²SCAN's. The spectrum is our DFT code's, of independent electrons on a 2×2×2 mesh, with the empty bands raised by HSE06's shift. Tauc's line is fitted where α is 100,000 to 400,000 per cm. The index is at 1550 nm, from that spectrum alone. The index leaves out the defects' absorption, below the Tauc gap or under 0.25 eV in r²SCAN. A nearly gapless cell's index can be a fifth from the others'. In plain r²SCAN this cell's gap is 0.31 eV at Γ, but 0.10 eV on the spectrum's mesh, so a gap at Γ overstates its band gap.", "check_against_measurements": {"summary": "Against measurements on chalcogenide films and glasses, this method's mean error, and its root-mean-square error in a change, were: density 3% low and 4% (32 cases, and 1 with no value); Young's modulus 14% low and 20% (32 cases); index 7% high and 11% (18 cases); dielectric constant κ 4% high and 24% (8 cases, and 2 with no value); Tauc gap 22% low and 29% (27 cases). Over amorphous materials of all sorts, they were 1% high and 2% for 50 bond lengths, and 1% high and 13% for 53 coordination numbers. Between like materials the Tauc gap did no better than predicting no change. There were too few cases to judge dielectric constant κ. No formation energy or thermal conductivity was compared. The check didn't have our DFT code's relaxation, spectra and levels, so the errors with those are untested.", "properties": {"density": {"bar": "met", "least_change_taken_as_resolved": "10%"}, "Young's modulus": {"bar": "missed, with an error in a change of 20%, against a bar of 13% and 44% for predicting no change", "least_change_taken_as_resolved": "22%"}, "refractive index": {"bar": "missed, with an error in a change of 11%, against a bar of 3.5% and 22% for predicting no change", "least_change_taken_as_resolved": "13%"}, "mean bond length": {"bar": "missed, with an error in a change of 2.7% among films, against a bar of 2% and 22% for predicting no change", "least_change_taken_as_resolved": "4%"}, "mean coordination number": {"bar": "missed, with an error in a change of 13% (15% among films), against a bar of 10% and 69% for predicting no change", "least_change_taken_as_resolved": "17%"}}, "failed": {"Tauc gap, between like materials": "an error in a change of 29%, against a bar of 9% and 24% for predicting no change"}}, "atoms_in_the_cell": {"Ge": 20, "Sb": 32, "Te": 48}, "density_g_per_cm3": 5.766, "youngs_modulus_gpa": null, "mean_coordination": 2.82, "mean_bond_length_angstrom": 2.812, "formation_energy_ev_per_atom": 0.061, "refractive_index": null, "tauc_gap_ev": 0.419, "bulk_modulus_gpa": null, "shear_modulus_gpa": null, "hse06_gap_between_levels_at_gamma_ev": 0.454, "failures": ["It gave no response to a field. As VASP had left it, its gap in r²SCAN is under 0.25 eV on the spectrum's finer mesh, which is too narrow for a finite field, and its response is left out."], "structure_from_the_learned_potential": {"cubic_cell_side_angstrom": 14.81, "positions_angstrom": {"Ge": [[4.016, 8.392, 9.644], [3.472, 10.305, 5.033], [10.713, 3.343, 0.73], [12.962, 3.269, 12.428], [14.685, 12.508, 4.345], [5.842, 8.097, 6.399], [8.8, 4.791, 1.507], [3.348, 8.305, 3.439], [10.145, 10.743, 4.368], [12.639, 8.332, 1.08], [6.938, 1.624, 9.828], [4.107, 13.299, 14.685], [14.49, 4.197, 5.881], [6.738, 11.074, 2.096], [7.021, 0.493, 3.015], [11.37, 6.211, 13.117], [10.503, 9.334, 0.248], [11.697, 3.889, 3.489], [0.977, 11.463, 2.227], [12.376, 10.604, 7.323]], "Sb": [[6.607, 10.034, 13.345], [0.3, 14.593, 12.275], [5.988, 5.994, 4.616], [3.031, 5.885, 4.485], [10.759, 14.184, 10.064], [10.691, 14.695, 2.977], [9.249, 4.806, 6.715], [13.881, 0.523, 5.256], [2.738, 0.104, 3.102], [6.728, 1.233, 0.455], [3.092, 11.951, 12.625], [7.076, 9.078, 8.647], [12.583, 13.422, 0.523], [0.197, 11.986, 14.448], [4.443, 0.651, 7.897], [9.66, 0.244, 7.488], [12.787, 5.738, 0.516], [3.299, 7.363, 13.054], [7.839, 5.441, 10.584], [11.838, 10.227, 11.696], [5.801, 12.166, 11.564], [1.605, 12.532, 8.536], [3.653, 4.372, 10.658], [3.906, 9.814, 14.509], [12.684, 6.134, 8.844], [8.819, 11.072, 7.438], [13.5, 8.585, 3.678], [6.512, 3.935, 6.593], [5.017, 5.403, 0.357], [9.749, 8.299, 12.681], [0.415, 1.505, 9.917], [0.995, 5.671, 14.318]], "Te": [[9.62, 0.875, 0.348], [11.344, 13.515, 5.817], [2.512, 4.57, 1.777], [12.539, 11.366, 3.031], [3.007, 3.118, 8.062], [3.599, 12.169, 2.302], [14.471, 12.098, 11.136], [9.559, 11.508, 10.205], [3.229, 8.233, 6.905], [9.325, 7.055, 8.58], [3.221, 14.461, 10.232], [14.06, 9.338, 13.865], [10.548, 11.769, 14.052], [4.742, 10.959, 9.149], [0.125, 10.676, 6.27], [11.273, 8.633, 5.733], [5.884, 3.13, 11.89], [5.683, 5.67, 8.687], [7.331, 13.444, 7.559], [3.017, 13.556, 6.233], [13.28, 8.921, 9.274], [4.958, 1.194, 4.455], [8.573, 0.371, 11.563], [5.367, 7.862, 1.77], [6.732, 13.089, 14.585], [1.724, 8.419, 11.006], [5.922, 7.771, 11.756], [13.275, 1.237, 2.499], [9.799, 5.953, 3.637], [13.501, 6.007, 11.583], [8.027, 12.974, 3.533], [12.538, 2.491, 9.907], [14.182, 14.308, 8.235], [12.157, 2.941, 6.151], [10.245, 3.849, 12.843], [3.46, 0.976, 0.43], [6.192, 10.322, 4.968], [12.48, 0.361, 13.082], [9.117, 3.267, 9.231], [8.944, 1.897, 4.196], [0.492, 5.68, 7.89], [7.856, 6.371, 14.481], [1.283, 8.782, 1.902], [8.885, 9.268, 2.309], [6.453, 3.757, 2.243], [1.405, 2.347, 5.201], [1.587, 3.38, 12.729], [13.97, 5.499, 3.634]]}}, "structure_relaxed_by_dft": {"cubic_cell_side_angstrom": 14.895, "positions_angstrom": {"Ge": [[3.764, 8.253, 9.682], [3.468, 10.376, 5.132], [10.88, 3.357, 0.61], [13.337, 3.565, 12.797], [0.037, 12.734, 4.444], [5.657, 7.992, 6.443], [9.024, 4.837, 1.646], [3.309, 8.35, 3.47], [10.346, 11.026, 4.408], [12.609, 8.614, 0.995], [6.903, 1.488, 9.884], [4.251, 13.365, 14.765], [14.746, 4.31, 6.05], [6.824, 11.311, 1.847], [6.941, 0.49, 3.074], [11.453, 6.272, 13.265], [10.517, 9.6, 0.075], [11.995, 4.39, 3.721], [1.044, 11.835, 2.146], [12.474, 10.726, 7.539]], "Sb": [[6.635, 9.771, 13.387], [0.424, 14.863, 12.496], [5.831, 5.932, 4.624], [2.865, 5.878, 4.432], [10.554, 13.87, 10.116], [10.717, 14.772, 3.277], [9.146, 4.546, 6.601], [14.072, 0.478, 5.358], [2.637, 0.139, 2.87], [6.911, 1.235, 0.473], [3.249, 11.997, 12.677], [7.037, 8.933, 8.654], [12.696, 13.516, 0.215], [0.188, 12.054, 14.108], [4.655, 0.58, 7.777], [9.455, 14.881, 7.618], [12.682, 5.957, 0.762], [3.05, 7.588, 13.107], [8.095, 5.275, 10.536], [11.927, 10.13, 11.447], [5.956, 11.937, 11.57], [1.802, 12.634, 8.627], [3.78, 4.256, 10.373], [3.963, 9.902, 14.589], [12.867, 5.468, 9.133], [8.407, 10.849, 6.979], [13.508, 8.969, 3.593], [6.288, 3.816, 6.558], [5.298, 5.489, 0.26], [9.888, 8.353, 12.642], [0.826, 1.622, 10.094], [0.873, 5.84, 14.85]], "Te": [[9.743, 0.922, 0.511], [11.321, 13.524, 6.021], [2.596, 4.529, 1.886], [12.675, 11.844, 3.048], [2.998, 2.924, 7.835], [3.743, 12.291, 2.308], [14.451, 12.481, 11.278], [9.58, 11.198, 9.883], [3.033, 8.311, 6.973], [9.376, 6.868, 8.341], [3.474, 14.536, 10.21], [14.117, 9.354, 13.83], [10.614, 12.001, 13.883], [4.757, 10.757, 9.237], [0.129, 10.886, 6.387], [11.373, 8.898, 5.776], [5.838, 3.022, 11.872], [5.752, 5.562, 8.72], [7.13, 13.274, 7.588], [3.186, 13.421, 6.272], [13.21, 8.761, 9.253], [4.784, 1.261, 4.329], [8.453, 0.106, 11.592], [5.355, 7.876, 1.811], [6.899, 13.167, 14.577], [1.548, 8.786, 11.066], [5.718, 7.481, 11.986], [13.223, 1.215, 2.707], [9.813, 6.144, 3.847], [13.623, 6.223, 11.807], [7.847, 13.048, 3.62], [12.975, 2.685, 10.214], [14.548, 14.589, 8.423], [12.281, 3.21, 6.32], [10.275, 3.943, 12.865], [3.544, 0.975, 0.281], [6.221, 10.111, 4.927], [12.632, 0.591, 13.041], [9.128, 3.029, 9.176], [8.849, 1.831, 4.36], [0.646, 5.505, 8.372], [8.023, 6.469, 14.745], [1.237, 9.1, 1.971], [8.983, 9.583, 2.175], [6.636, 3.782, 2.202], [1.418, 2.202, 5.026], [1.254, 3.519, 13.337], [14.197, 6.076, 4.046]]}}, "structure_as_vasp_had_left_it": {"cubic_cell_side_angstrom": 14.902, "positions_angstrom": {"Ge": [[3.769, 8.269, 9.682], [3.471, 10.397, 5.124], [10.875, 3.354, 0.615], [13.347, 3.558, 12.802], [0.015, 12.745, 4.401], [5.665, 8.001, 6.466], [9.029, 4.852, 1.65], [3.319, 8.349, 3.479], [10.346, 11.029, 4.412], [12.617, 8.613, 1.016], [6.902, 1.478, 9.887], [4.204, 13.356, 14.81], [14.768, 4.319, 6.067], [6.823, 11.308, 1.826], [6.948, 0.496, 3.084], [11.458, 6.279, 13.279], [10.525, 9.599, 0.092], [12.005, 4.387, 3.718], [1.049, 11.796, 2.127], [12.477, 10.754, 7.55]], "Sb": [[6.627, 9.781, 13.404], [0.425, 14.87, 12.469], [5.86, 5.944, 4.636], [2.888, 5.876, 4.449], [10.585, 13.88, 10.105], [10.706, 14.766, 3.242], [9.19, 4.572, 6.65], [14.061, 0.508, 5.323], [2.645, 0.037, 3.04], [6.853, 1.253, 0.483], [3.227, 12.0, 12.693], [7.042, 8.969, 8.68], [12.691, 13.538, 0.204], [0.201, 12.085, 14.125], [4.671, 0.572, 7.769], [9.482, 0.002, 7.6], [12.701, 5.952, 0.758], [3.062, 7.541, 13.091], [8.081, 5.255, 10.585], [11.951, 10.145, 11.48], [5.945, 11.962, 11.591], [1.764, 12.653, 8.611], [3.766, 4.25, 10.352], [3.938, 9.87, 14.589], [12.902, 5.545, 9.147], [8.407, 10.865, 6.962], [13.512, 8.967, 3.625], [6.331, 3.821, 6.571], [5.284, 5.484, 0.262], [9.888, 8.362, 12.66], [0.828, 1.643, 10.073], [0.891, 5.831, 14.825]], "Te": [[9.699, 0.934, 0.486], [11.34, 13.525, 5.99], [2.618, 4.54, 1.879], [12.665, 11.833, 3.011], [3.015, 2.927, 7.807], [3.761, 12.188, 2.314], [14.459, 12.476, 11.256], [9.63, 11.199, 9.853], [3.03, 8.32, 6.972], [9.385, 6.89, 8.413], [3.458, 14.542, 10.201], [14.126, 9.378, 13.859], [10.609, 11.997, 13.884], [4.743, 10.785, 9.242], [0.121, 10.905, 6.362], [11.368, 8.902, 5.807], [5.823, 3.02, 11.877], [5.766, 5.57, 8.728], [7.143, 13.296, 7.595], [3.205, 13.409, 6.254], [13.27, 8.803, 9.267], [4.821, 1.279, 4.378], [8.472, 0.097, 11.588], [5.365, 7.878, 1.807], [6.856, 13.201, 14.572], [1.539, 8.77, 11.075], [5.747, 7.485, 11.973], [13.205, 1.221, 2.655], [9.834, 6.152, 3.854], [13.643, 6.247, 11.844], [7.839, 13.049, 3.613], [12.992, 2.725, 10.203], [14.537, 14.63, 8.386], [12.296, 3.21, 6.329], [10.285, 3.95, 12.866], [3.45, 0.925, 0.412], [6.223, 10.111, 4.921], [12.63, 0.59, 13.007], [9.143, 3.017, 9.192], [8.87, 1.835, 4.353], [0.679, 5.525, 8.382], [8.027, 6.482, 14.755], [1.222, 9.054, 1.981], [8.986, 9.574, 2.188], [6.64, 3.794, 2.221], [1.415, 2.222, 4.952], [1.262, 3.487, 13.331], [14.211, 6.08, 4.06]]}}, "electronic_dielectric_constant": null, "notes_on_the_results": {"why_null": "Values of refractive_index that aren't known to be sound are left out. Values of youngs_modulus_gpa, bulk_modulus_gpa and shear_modulus_gpa that aren't known to be sound are left out."}, "run_times": ["melt and quench on a learned NEP in LAMMPS, and an anneal on PET-MAD-S 1.6, 6 runs (100 atoms): 850 to 1,201 s each on 4 vCPUs (AMD EPYC).", "r²SCAN+rVV10 relaxation in our DFT code, 5 runs (100 atoms): 67 to 120 s each on 8 vCPUs (AMD EPYC, Intel Xeon).", "r²SCAN optical spectrum and HSE06 levels in our DFT code, 5 runs (100 atoms): 108 to 152 s each on 16 vCPUs (AMD EPYC)."]}